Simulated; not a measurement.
{"stack_from_the_bottom_up": "Mo(110) | Nb-terminated Nb3Al(001)", "subject": "The electrical resistance and the adhesion of a clean, sharp join of two conductors, as at the floor of a via in a chip's wiring.", "series": ["Sharp joins with Mo(110) (what changes is the other conductor, and with it the match of the lattices)", "Sharp joins with Nb-terminated Nb3Al(001) (what changes is the other conductor, and with it the match of the lattices)"], "method": {"structure": "Plane-wave PAW r²SCAN in our DFT code, at 0 K, with a smooth cutoff centred on 450 eV and no spin–orbit coupling. The slab has 105 atoms and 82 Å², with vacuum beyond it and a dipole correction. Its crystals share one plane lattice, at which each bulk was relaxed along the normal. Each lead's outer planes keep that bulk's spacing, and the upper ones move as one block. The rest was relaxed with 10 k-points in the plane and 0.2 eV of Gaussian smearing, without spin.", "search": "The learned potentials PET-MAD-XS and PET-MAD proposed forms, in 675 relaxations and short anneals. Those varied each crystal's translation and twin, and the number of each lead's atoms at its face (by whole formula units), which come from or go to its bulk. 2 of 2 independent searches ended within 0.01 J/m² of PET-MAD's lowest. r²SCAN relaxed 5 forms, and the lowest that kept both leads' crystals whole is given. The faces, their terminations and orientation, and the repeat were chosen, and not searched. Each material's atoms were kept near their own face, so deeper mixing and reaction weren't tried.", "resistance": "Landauer transmission at zero bias between two semi-infinite perfect crystals, from plane-wave PAW DFT in our DFT code, in r²SCAN, PBEsol and LAK (the meta-GGA of Lebeda, Aschebrock and Kümmel), all on one structure. The junction's potential comes from a slab of 237 atoms, with about 15 Å or more of each crystal, k-points that span 38 Å or more, a Gaussian smearing of 0.1 eV and no search for lower electronic states. Each crystal's potential comes from a bulk run of its own. The plane waves fade out smoothly around 450 eV in r²SCAN, 300 eV in PBEsol and 570 eV in LAK. The conductance per area, G, is averaged over the electrons' energies at 300 K, with the atoms at rest, and is summed over 56 inequivalent k-points in r²SCAN, on a fixed mesh of 18×6. With G₁ and G₂ the perfect crystals' ballistic conductances, the specific resistance is 1/G − (1/G₁ + 1/G₂)/2, a formula that takes the arriving electrons' directions to be randomised. 1 fΩ m² is 10⁻¹⁵ Ω m².", "adhesion": "The work of adhesion parts two materials. A bare lead is left with a perfect, pure face, for which any atoms come from or go to its bulk. Each half keeps the stack's plane lattice, and was shaken and relaxed by r²SCAN, with no search for reconstructions. The energies are single points with 22 k-points and 0.15 eV of smearing, extrapolated to none, each with a search for lower electronic states, which tries other magnetic orders in r²SCAN only. PBEsol and RPBE use r²SCAN's structures, scaled evenly to their own mean volume of the two leads."}, "checks_and_errors": {"resistance": "This method missed its lab check. On sharp joins of 27 pairs of elemental metals, the main method differed from the resistances measured in cold, mostly sputtered multilayers by a factor of 1.8 on average, with 16 too high, and several off by over threefold. A magnet counted by a quarter of the sum of its two spins' resistances. Without the 4 pairs that mix most in those samples the mean factor was 1.6. Where two pairs' measurements differ by over 75%, it ordered them rightly 83% of the time. Through a layer of h-BN it was many orders of magnitude under the one measurement, whose transferred sheet may not have been in clean contact. We found no usable measurement for a conducting liner, a residue or a compound's join. As a second code, SIESTA with TBtrans repeated 88 of our smaller junctions in PBEsol, on the same structures and by the same formula. Of those, 53 had a liner or residue, and 81 were drawn at random. It gave no result on 2 more. It hadn't finished 2 more. Our DFT code's whole resistance differed from SIESTA's by a median 1.9%, and by at most 17%.", "adhesion": "Works of adhesion missed our lab check, on 12 similar pairs, nearly all with Cu. Clean cells at 0 K differed from the measurements, most of which were made hot, by 99% of their size on average (10 too high).", "our_tests_of_these_stacks": "In 12 stacks, longer leads with refined k-points moved the resistance by under 4%, but by 9% through graphene. In eight, denser k-points moved the work by under 1%. Relaxing 4 Å more of each lead moved the work by up to 3%, and the resistance by up to 4% in six joins and by 5, 9 and 21% through three crystalline films. In 12 joins drawn at random, a search of twice the effort from another seed found a form over 0.01 J/m² lower once, by 0.02 J/m². Another orientation can change both values far more. ", "limits": "A real join is often rough, mixed or contaminated. A small repeat has no widely spaced misfit dislocations, and fixes the crystals' orientation and strain."}, "layers_in_r²SCAN": {"lower Mo": {"crystal": "bcc", "surface_cells": 12, "principal_strains_in_the_plane_percent": [0.4, -2.5], "strain_along_the_normal_percent": 1.0}, "upper Nb3Al": {"crystal": "A15", "surface_cells": 3, "principal_strains_in_the_plane_percent": [2.6, -0.4], "strain_along_the_normal_percent": -1.1, "least_angle_between_its_closest_rows_and_those_of_the_crystal_below_deg": 0}, "atoms_added_to_the_lower_and_the_upper_lead's_perfect_face": [-3, 0]}, "resistance": {"by_method": {"r²SCAN": {"specific_resistance_fOhm_m2": 1.69, "conductance_per_fOhm_m2": 0.3653, "perfect_crystal's_ballistic_conductance_per_fOhm_m2": {"lower Mo": 1.19, "upper Nb3Al": 0.801}, "percent_of_channels_reflected": {"lower Mo": 69.4, "upper Nb3Al": 54.4}, "percent_that_must_reflect_for_want_of_a_channel_at_the_same_wavevector_of_this_cell": {"lower Mo": 33.0, "upper Nb3Al": 0.0}, "change_in_the_resistance_on_every_other_k_point_percent": 0.1}, "PBEsol": {"specific_resistance_fOhm_m2": 1.64, "conductance_per_fOhm_m2": 0.3747, "perfect_crystal's_ballistic_conductance_per_fOhm_m2": {"lower Mo": 1.22, "upper Nb3Al": 0.802}, "percent_of_channels_reflected": {"lower Mo": 69.2, "upper Nb3Al": 53.3}, "percent_that_must_reflect_for_want_of_a_channel_at_the_same_wavevector_of_this_cell": {"lower Mo": 34.0, "upper Nb3Al": 0.0}, "change_in_the_resistance_on_every_other_k_point_percent": 0.6}, "LAK": {"specific_resistance_fOhm_m2": 1.75, "conductance_per_fOhm_m2": 0.3566, "perfect_crystal's_ballistic_conductance_per_fOhm_m2": {"lower Mo": 1.15, "upper Nb3Al": 0.807}, "percent_of_channels_reflected": {"lower Mo": 69.1, "upper Nb3Al": 55.8}, "percent_that_must_reflect_for_want_of_a_channel_at_the_same_wavevector_of_this_cell": {"lower Mo": 31.0, "upper Nb3Al": 2.0}, "change_in_the_resistance_on_every_other_k_point_percent": 0.9}}, "range_across_methods_as_percent_of_their_mean": 6.9, "what_it_adds_to_a_via_of_10_by_10_nm_in_r²SCAN_ohm": 16.9, "specific_resistance_if_the_join_scattered_every_electron_at_random_from_r²SCAN's_leads_fOhm_m2": 1.04}, "adhesion": {"lower Mo | upper Nb3Al": {"work_of_adhesion_J_m2": {"r²SCAN": 4.86, "PBEsol": 5.15, "RPBE": 4.28}, "work_functions_of_the_parted_faces_in_r²SCAN_eV": {"lower half": 4.6, "upper half": 3.69}}}, "with_copper_for_comparison": {"Cu(111) | Mo(110)": {"specific_resistance_fOhm_m2": {"r²SCAN": 1.46, "PBEsol": 1.39, "LAK": 1.53}, "work_of_adhesion_J_m2": {"r²SCAN": 3.58, "PBEsol": 3.82, "RPBE": 2.85}}, "Cu(111) | Nb-terminated Nb3Al(001)": {"specific_resistance_fOhm_m2": {"r²SCAN": 1.29, "PBEsol": 1.27, "LAK": 1.3}, "work_of_adhesion_J_m2": {"r²SCAN": 3.32, "PBEsol": 3.55, "RPBE": 2.66}}}, "bonds_and_charges_in_r²SCAN": {"lower Mo | upper Nb3Al": {"spacing_of_the_two_first_layers_A": 0.39, "their_ranges_of_heights_A": [0.14, 0.34], "pairs_of_the_two_materials": {"Mo-Al": {"shortest_A": 2.61, "within_3.19_A": {"per_nm2": 7.3, "mean_A": 2.77}}, "Mo-Nb": {"shortest_A": 2.65, "within_3.48_A": {"per_nm2": 55.8, "mean_A": 2.97}}}, "atoms_at_the_interface": {"lower Mo": {"Mo": {"atoms": 9, "mean_bader_charge_e": -0.39, "mean_hirshfeld_moment_muB": 0.0}}, "upper Nb3Al": {"Nb": {"atoms": 3, "mean_bader_charge_e": 0.69, "mean_hirshfeld_moment_muB": 0.0}}}}, "the leads' deeper relaxed planes": {"lower Mo": {"Mo": {"atoms": 24, "mean_bader_charge_e": 0.0, "mean_hirshfeld_moment_muB": 0.0}}, "upper Nb3Al": {"Al": {"atoms": 6, "mean_bader_charge_e": -0.08, "mean_hirshfeld_moment_muB": 0.0}, "Nb": {"atoms": 18, "mean_bader_charge_e": 0.11, "mean_hirshfeld_moment_muB": -0.01}}}, "net_bader_charge_e_per_nm2": {"lower Mo": -4.4, "upper Nb3Al": 4.4}}, "notes": ["The first layers of the lower Mo and the upper Nb3Al interlock, with mean heights under 0.5 Å apart, so that interface has one mixed layer.", "r²SCAN found moments of up to 0.4 μB in the stack and 1.1 μB in the upper half, counting the slab's far faces.", "RPBE found moments of up to 0.2 μB in the stack and 0.3 μB in the upper half, counting the slab's far faces."], "structure": {"about": "The relaxed slab. Its first 24 atoms and its next 21 are perfect crystal, which the lower and the upper lead continue.", "cell_A": [[5.3208, 0.0, 0.0], [0.0, 15.4942, 0.0], [0.0, 0.0, 33.0]], "atoms_A": [["Mo", 3.547, 5.165, 8.751], ["Mo", 2.66, 7.747, 8.751], ["Mo", 1.774, 10.329, 8.751], ["Mo", 0.887, 12.912, 8.751], ["Mo", 0.0, 0.0, 8.751], ["Mo", 4.434, 2.582, 8.751], ["Mo", 0.887, 5.165, 8.751], ["Mo", 0.0, 7.747, 8.751], ["Mo", 4.434, 10.329, 8.751], ["Mo", 3.547, 12.912, 8.751], ["Mo", 2.66, 0.0, 8.751], ["Mo", 1.774, 2.582, 8.751], ["Mo", 4.434, 6.456, 6.5], ["Mo", 3.547, 9.038, 6.5], ["Mo", 2.66, 11.621, 6.5], ["Mo", 1.774, 14.203, 6.5], ["Mo", 0.887, 1.291, 6.5], ["Mo", 0.0, 3.874, 6.5], ["Mo", 1.774, 6.456, 6.5], ["Mo", 0.887, 9.038, 6.5], ["Mo", 0.0, 11.621, 6.5], ["Mo", 4.434, 14.203, 6.5], ["Mo", 3.547, 1.291, 6.5], ["Mo", 2.66, 3.874, 6.5], ["Al", 4.842, 3.855, 22.903], ["Al", 4.842, 9.02, 22.903], ["Al", 4.842, 14.184, 22.903], ["Nb", 2.181, 2.606, 22.903], ["Nb", 2.181, 7.771, 22.903], ["Nb", 2.181, 12.936, 22.903], ["Nb", 2.181, 5.103, 22.903], ["Nb", 2.181, 10.268, 22.903], ["Nb", 2.181, 15.433, 22.903], ["Nb", 4.842, 1.272, 24.22], ["Nb", 4.842, 6.437, 24.22], ["Nb", 4.842, 11.602, 24.22], ["Al", 2.181, 1.272, 25.467], ["Al", 2.181, 6.437, 25.467], ["Al", 2.181, 11.602, 25.467], ["Nb", 3.503, 3.855, 25.467], ["Nb", 3.503, 9.02, 25.467], ["Nb", 3.503, 14.184, 25.467], ["Nb", 0.859, 3.855, 25.467], ["Nb", 0.859, 9.02, 25.467], ["Nb", 0.859, 14.184, 25.467], ["Mo", 0.917, 1.278, 15.544], ["Mo", 0.192, 3.852, 15.447], ["Mo", 1.868, 6.45, 15.409], ["Mo", 3.529, 9.054, 15.429], ["Mo", 1.59, 14.191, 15.452], ["Mo", 4.242, 14.199, 15.446], ["Mo", 2.842, 3.904, 15.447], ["Mo", 0.878, 9.015, 15.429], ["Mo", 2.542, 11.618, 15.409], ["Mo", 1.826, 2.556, 13.232], ["Mo", 0.918, 5.169, 13.259], ["Mo", 0.014, 7.73, 13.246], ["Mo", 4.41, 10.347, 13.245], ["Mo", 3.514, 12.907, 13.262], ["Mo", 2.624, 0.013, 13.215], ["Mo", 4.478, 2.563, 13.229], ["Mo", 3.608, 5.159, 13.239], ["Mo", 2.703, 7.726, 13.252], ["Mo", 1.721, 10.35, 13.252], ["Mo", 0.827, 12.918, 13.236], ["Mo", 5.282, 0.027, 13.24], ["Mo", 2.673, 3.878, 11.003], ["Mo", 1.789, 6.454, 10.996], ["Mo", 0.89, 9.03, 11.015], ["Mo", 5.303, 11.623, 11.0], ["Mo", 4.417, 14.207, 10.999], ["Mo", 3.547, 1.292, 10.982], ["Mo", 0.022, 3.865, 11.005], ["Mo", 4.451, 6.454, 10.999], ["Mo", 3.54, 9.047, 11.016], ["Mo", 2.643, 11.622, 10.994], ["Mo", 1.762, 14.201, 11.009], ["Mo", 0.89, 1.29, 10.979], ["Nb", 3.59, 1.311, 15.611], ["Nb", 4.541, 6.453, 15.949], ["Nb", 5.195, 11.622, 15.936], ["Al", 4.466, 3.918, 17.855], ["Al", 4.852, 9.018, 17.827], ["Al", 5.196, 14.116, 17.875], ["Nb", 1.913, 2.584, 17.827], ["Nb", 2.191, 7.725, 17.822], ["Nb", 2.597, 12.854, 17.859], ["Nb", 1.765, 5.193, 17.854], ["Nb", 2.188, 10.319, 17.819], ["Nb", 2.408, 15.447, 17.855], ["Nb", 4.829, 1.272, 18.921], ["Nb", 4.701, 6.472, 19.087], ["Nb", 4.998, 11.566, 19.086], ["Al", 2.174, 1.275, 20.371], ["Al", 2.084, 6.437, 20.392], ["Al", 2.287, 11.601, 20.393], ["Nb", 3.403, 3.865, 20.402], ["Nb", 3.511, 8.984, 20.359], ["Nb", 3.603, 14.227, 20.325], ["Nb", 0.753, 3.818, 20.312], ["Nb", 0.86, 9.052, 20.362], ["Nb", 0.955, 14.17, 20.404], ["Nb", 4.836, 1.273, 21.571], ["Nb", 4.771, 6.436, 21.612], ["Nb", 4.918, 11.603, 21.612]]}, "run_times": ["r²SCAN relaxation of a bulk crystal, in our DFT code (1 atoms): 4 s on 8 vCPUs (AMD EPYC).", "r²SCAN relaxation of a bulk crystal, in our DFT code (8 atoms): 6 s on 16 vCPUs (AMD EPYC).", "r²SCAN relaxation of the bulk crystals on their common plane lattice, in our DFT code (8 atoms): 172 s on 16 vCPUs (Intel Xeon).", "search for the stack's forms with the learned potentials PET-MAD-XS and PET-MAD, 2 runs (105 atoms): 884 to 1,353 s each on 16 vCPUs (AMD EPYC).", "r²SCAN relaxation of the stack, in our DFT code, 5 runs (105 atoms): 521 to 695 s each on 16 vCPUs (Intel Xeon).", "r²SCAN single point of a strained bulk crystal, in our DFT code (1 atoms): 116 s on 16 vCPUs (Intel Xeon).", "r²SCAN single point, in our DFT code, 4 runs (48 to 105 atoms): 557 to 3,741 s each on 16 vCPUs (AMD EPYC, Intel Xeon).", "r²SCAN relaxation of one of the parted halves, in our DFT code, 3 runs (48 to 60 atoms): 102 to 304 s each on 16 vCPUs (AMD EPYC 9755, Intel Xeon, Intel Xeon 6975P-C).", "PBEsol relaxation of a bulk crystal, in our DFT code (1 atoms): 6 s on 8 vCPUs (AMD EPYC).", "PBEsol relaxation of a bulk crystal, in our DFT code (8 atoms): 8 s on 16 vCPUs (AMD EPYC).", "PBEsol single point, in our DFT code, 2 runs (48 to 60 atoms): 286 to 295 s each on 16 vCPUs (AMD EPYC, Intel Xeon).", "RPBE relaxation of a bulk crystal, in our DFT code (1 atoms): 6 s on 8 vCPUs (AMD EPYC).", "RPBE relaxation of a bulk crystal, in our DFT code (8 atoms): 9 s on 16 vCPUs (AMD EPYC).", "RPBE single point, in our DFT code, 2 runs (48 to 60 atoms): 302 to 581 s each on 16 vCPUs (AMD EPYC).", "PBEsol single point, in our DFT code (105 atoms): 38 s on one H100.", "RPBE single point, in our DFT code (105 atoms): 42 s on one H100.", "PBEsol single point of a strained bulk crystal, in our DFT code (1 atoms): 35 s on 16 vCPUs (Intel Xeon).", "RPBE single point of a strained bulk crystal, in our DFT code (1 atoms): 29 s on 16 vCPUs (AMD EPYC).", "r²SCAN transmission in our DFT code (237 atoms): 162 s on one H100.", "PBEsol transmission in our DFT code (237 atoms): 127 s on one H100.", "LAK transmission in our DFT code (237 atoms): 182 s on one H100."]}